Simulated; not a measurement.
{"formula": "PtSi", "space_group": "Pnma", "property": "dilute substitutional solute", "of": {"solute": "Mo"}, "method": {"name": "r²SCAN supercell, relaxed in a fixed cell and corrected for its strain", "program": "dft", "known_error": "In pure non-magnetic metals, plain r²SCAN missed 22 measured heats of solution by 0.13 eV on average and up to 0.5, 32 changes of volume by 0.6 Å³ and up to 3.8, with transition metals' the worst, and 18 bindings with a vacancy by 0.07 eV and up to 0.2, and all three heats at saturation were 0.3 to 0.7 eV too high; no compound was checked."}, "notes": ["One atom of Mo took the place of one of Pt or Si in a supercell of 64 atoms that repeats every 10.9 Å, and the atoms were relaxed in the fixed cell. Each of two unlike sites was calculated.", "No site between the atoms was calculated. Each relaxation kept its starting symmetry, so a lower form with less would have been missed. Zero-point motion and the entropy of vibrations are left out.", "The values leave out spin–orbit coupling."], "structure": {"cell": {"a": 5.616, "b": 3.61, "c": 5.95}, "sites": [["Pt", "4c", 0.0069, 0.25, 0.1938], ["Si", "4c", 0.3223, 0.25, 0.9176]], "relaxed_in": "r²SCAN", "starting_structure": "a measured one from the Crystallography Open Database"}, "values": {"replaces": "Pt", "heat_of_solution_from_its_element_eV": -0.6, "chemical_potential_of_the_replaced_atom_for_that_heat_from_its_element_eV": -1.38, "heat_of_solution_at_saturation_eV": 0.53, "change_of_volume_Å3_per_solute_atom": -0.6}, "ground_state": {"method": "r²SCAN", "program": "dft", "energy_above_hull_meV_per_atom": 0, "magnetic_order": "none"}, "notes_on_the_results": {"notes": ["Its heat of solution on Pt is −0.60 eV, counted from bcc Mo (space group Im-3m), so dissolving it gives off heat. That is for the growth of the host that favours the solute most, with a chemical potential, counted from the element at 0 K, of −1.38 eV for Pt, in equilibrium with elemental Si. It would be 2.30 eV on Si, in the growth that favours each. At saturation the heat on Pt is 0.53 eV, with chemical potentials, counted from the elements at 0 K, of −0.70 eV for Mo and −0.94 eV for Pt, in equilibrium with solid MoPt₃Si₄ from the Materials Project. The higher that is, the less dissolves.", "Relaxing moves the nearest atoms: 6 Si by 0.05 Å inwards on average; 2 Pt by 0.03 Å outwards on average. By the cell's stress and the host's bulk modulus, each atom of Mo would shrink the crystal by 0.6 Å³, or 4% of a mean atom's volume. The Mo has next to no moment."]}, "run_times": {"this_property": ["Choice of a supercell: 3 s on 16 vCPUs (Intel Xeon).", "r²SCAN single point, 3 runs (8 atoms, 1,152 k-points): 19 to 21 s each on 4 vCPUs (AMD EPYC), summing to 59 s.", "r²SCAN single point, 4 runs (64 atoms): from 68 s (16 k-points, spin-polarised) to 6.4 min (144 k-points, spin-polarised) on 16 vCPUs (AMD EPYC), summing to 12 min.", "r²SCAN relaxation in a fixed cell, 5 runs (64 atoms, 16 k-points): from 34 s (4 steps) to 2.9 min (spin-polarised, 7 steps) on 16 vCPUs (AMD EPYC), summing to 6.1 min.", "Together these used 4.9 vCPU-hours.", "Its runs, timed or not, include those on the perfect crystal, but not any shared ones behind its elements' energies and its competing phases."]}}